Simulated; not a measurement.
{"material": "Ir on 4H-SiC(000-1)", "family": "contacts to silicon carbide", "design": {"semiconductor": "4H-SiC", "face": "(000-1)", "contact": "Ir"}, "name": "Ir on 4H-SiC(000-1)", "semiconductor": "4H-SiC", "semiconductor_face": "(000-1)", "contact": "Ir", "contact_structure": "fcc", "contact_space_group": "Fm-3m", "spin": "none, so any magnetic order is left out", "terminating_element": null, "segregated_element": null, "method": "Periodic cells of alternating semiconductor and contact, each with two interfaces and its own orientation of the contact, which takes the strain. The learned potential PET-MAD chose each cell's endings and arrangement. Our DFT code then relaxed all but the semiconductor's middle in r²SCAN (PAW, 480 eV). A barrier joins r²SCAN's Fermi level to the bulk's HSE06 band edges through the electrostatic potential in that middle, with spin–orbit coupling in the valence edge. It is the named face's, and the interface energy is the mean of that face's and the opposite one's. The interface energy is against the bulk semiconductor and the strained contact, whose strain energy is the learned potential's, at the chemical potentials given, which are in the middle of any range that is left free, and against the pure element for any added atoms. That with no reservoir has each cell at the potentials that favour it least, of those that the two crystals allow. A relaxation has settled once its forces are under 0.12 eV/Å and the next step promises under 0.03 eV, or once they are under 0.35 eV/Å and two steps have gained under 0.03 eV.", "check_against_measurements": {"summary": "This method failed its comparison with measurements on such contacts. Against 8 published barriers of cleanly laid or reacted contacts on bare 6H-SiC, it was 0.39 eV off (root mean square), and 0.18 eV too high on average. Seven more, on oxygen-covered 3C-SiC, were 0.71 eV too low. Over all 15, the difference between two contacts was 0.51 eV off, which is worse than the 0.41 eV of predicting none, and had the right sign in only 12 of 23 pairs that differ by 0.2 eV or more. Most compounds, and interface energies, are unchecked. The calculated gaps are 0.11 to 0.14 eV under the measured ones in Hara's thesis (Kyoto University). So these values are this method's, and aren't known to be a real contact's.", "properties": {}}, "notes": ["on this polar face the barrier is rough, as the potential's slope in the semiconductor's middle is followed in a straight line to the face", "every interface is clean and at 0 K; the search lets the outer 3 to 4 Å of each crystal mix, which for a reactive metal can take up most or all of the contact, as that may be only 11 Å thick", "the search is short and can miss the lowest arrangement, and the barriers have no image lowering or band bending", "the k-mesh is shifted to leave out the zone's centre, so states at a band's very edge aren't sampled; a negative barrier means that the Fermi level lies in the band, and its size is rough", "VASP supplied the band edges' small steps from the k-mesh to the true extrema, and the spin–orbit shift", "the search could add or remove outer atoms, so the element that meets the contact needn't be the one that usually ends this face"], "caution": "Some of these results are doubtful; see the notes after them.", "electron_barrier_eV": 1.01, "hole_barrier_eV": 2.13, "hse06_band_gap_eV": 3.14, "interface_energy_J_per_m2": 0.2, "interface_energy_with_no_reservoir_J_per_m2": 0.82, "values_are": "means over the cells", "cells_without_a_result": 0, "barrier_standard_error_eV": 0.19, "barrier_standard_error_is": "from the 0.27 eV by which such a contact's cells usually scatter", "chemical_potentials_against_the_elements_eV": {"Si": -0.36, "C": -0.36, "Ir": 0.0}, "cells": [{"contact_face": "(111)", "contact_strains_percent": [-2.0, -2.0], "area_angstrom2": 24.6, "formula": "C27Ir21Si33", "electron_barrier_eV": 1.11, "hole_barrier_eV": 2.03, "interface_energy_J_per_m2": -0.11, "rough_electron_barrier_at_the_opposite_face_eV": 2.18, "k_mesh": [6, 6, 1], "largest_force_eV_per_angstrom": 0.116, "relaxation_settled": true, "thickest_mixed_layer_angstrom": 2.5, "contact_atoms": 21, "contact_atoms_over_3.6_angstrom_from_the_semiconductors": 5, "structure_from_the_learned_potential": {"lattice_angstrom": [[4.614, 2.664, 0.0], [-4.614, 2.664, 0.0], [2.911, 0.816, 38.206]], "species": ["Si", "Ir", "Ir", "Ir", "Ir", "Si", "Ir", "Ir", "Si", "Si", "Si", "C", "C", "C", "Si", "Si", "Si", "C", "C", "C", "Si", "Si", "Si", "C", "C", "C", "Si", "Si", "Si", "C", "C", "C", "Si", "Si", "Si", "C", "C", "C", "Si", "Si", "Si", "C", "C", "C", "Si", "Si", "Si", "C", "C", "C", "Si", "Si", "Si", "C", "C", "C", "Si", "Si", "Si", "C", "C", "C", "Si", "Si", "Si", "Ir", "Ir", "Ir", "Si", "Ir", "Ir", "Ir", "Ir", "Ir", "Ir", "Ir", "Ir", "Ir", "Ir", "Ir", "Ir"], "cartesian_positions_angstrom": [[0.95, 2.202, -15.212], [-1.527, 3.688, -15.067], [-1.191, 1.036, -15.029], [0.963, 4.73, -14.971], [2.021, 2.472, -12.91], [-0.02, 3.652, -12.958], [-1.979, 2.415, -12.779], [0.057, 0.621, -12.675], [1.579, 2.639, -10.475], [-1.575, 2.641, -10.426], [-0.0, 0.051, -10.389], [0.006, 3.548, -9.839], [3.065, 3.549, -9.72], [1.545, 0.9, -9.719], [0.003, 3.552, -7.919], [-3.072, 3.56, -7.862], [3.071, 3.553, -7.863], [1.528, 4.44, -7.247], [-0.002, 1.788, -7.247], [-1.527, 4.438, -7.244], [-0.0, 1.783, -5.359], [1.533, 4.44, -5.359], [-1.532, 4.439, -5.358], [1.538, 0.89, -4.719], [-1.538, 0.89, -4.719], [0.001, 3.553, -4.71], [1.538, 0.888, -2.832], [-1.538, 0.888, -2.832], [0.0, 3.552, -2.832], [-1.538, 2.664, -2.209], [0.0, 0.0, -2.209], [1.538, 2.664, -2.209], [-1.538, 2.664, -0.315], [0.0, 0.0, -0.315], [1.538, 2.664, -0.315], [1.538, 0.888, 0.315], [-1.538, 0.888, 0.315], [0.0, 3.552, 0.315], [1.538, 0.888, 2.203], [-1.538, 0.888, 2.203], [0.0, 3.552, 2.203], [0.0, 1.776, 2.826], [1.538, 4.44, 2.826], [-1.538, 4.44, 2.826], [-0.0, 1.775, 4.718], [1.538, 4.439, 4.718], [-1.538, 4.439, 4.718], [1.538, 0.887, 5.355], [-1.538, 0.886, 5.355], [-0.001, 3.55, 5.355], [-3.076, 3.55, 7.236], [-0.001, 3.549, 7.236], [-1.538, 0.885, 7.236], [-4.611, 2.661, 7.871], [1.535, 2.663, 7.871], [-1.539, 2.658, 7.872], [-4.608, 2.662, 9.756], [-1.539, 2.654, 9.758], [1.534, 2.664, 9.757], [3.077, 3.54, 10.392], [-3.071, 3.553, 10.394], [-0.007, 3.55, 10.396], [1.82, 1.061, 12.249], [3.081, 3.216, 12.249], [-0.288, 3.708, 12.254], [-1.558, 2.231, 13.814], [-4.238, 2.876, 13.828], [1.155, 2.886, 13.849], [3.079, 1.777, 14.655], [-3.044, 1.751, 16.206], [1.525, 1.764, 16.457], [-0.718, 0.437, 16.479], [-0.732, 3.052, 16.435], [2.327, 3.069, 18.677], [0.035, 4.405, 18.649], [0.011, 1.751, 18.764], [-2.291, 3.055, 18.583], [0.794, 3.072, 20.922], [3.117, 1.723, 20.885], [-1.526, 1.725, 20.948], [0.815, 0.422, 20.882]]}, "structure_relaxed_in_r2scan": {"lattice_angstrom": [[4.614, 2.664, 0.0], [-4.614, 2.664, 0.0], [2.976, 0.771, 38.197]], "species": ["Si", "Ir", "Ir", "Ir", "Ir", "Si", "Ir", "Ir", "Si", "Si", "Si", "C", "C", "C", "Si", "Si", "Si", "C", "C", "C", "Si", "Si", "Si", "C", "C", "C", "Si", "Si", "Si", "C", "C", "C", "Si", "Si", "Si", "C", "C", "C", "Si", "Si", "Si", "C", "C", "C", "Si", "Si", "Si", "C", "C", "C", "Si", "Si", "Si", "C", "C", "C", "Si", "Si", "Si", "C", "C", "C", "Si", "Si", "Si", "Ir", "Ir", "Ir", "Si", "Ir", "Ir", "Ir", "Ir", "Ir", "Ir", "Ir", "Ir", "Ir", "Ir", "Ir", "Ir"], "cartesian_positions_angstrom": [[0.898, 2.231, -15.2], [-1.57, 3.691, -15.051], [-1.223, 1.051, -15.053], [0.931, 4.744, -14.962], [2.004, 2.448, -12.889], [-0.026, 3.634, -12.914], [-1.995, 2.388, -12.756], [0.035, 0.61, -12.69], [1.591, 2.639, -10.451], [-1.559, 2.64, -10.403], [0.02, 0.049, -10.387], [0.019, 3.55, -9.843], [3.081, 3.546, -9.726], [1.561, 0.897, -9.722], [0.012, 3.55, -7.907], [-3.064, 3.556, -7.855], [3.08, 3.548, -7.856], [1.539, 4.438, -7.245], [0.007, 1.782, -7.246], [-1.52, 4.435, -7.241], [0.003, 1.782, -5.354], [1.537, 4.438, -5.353], [-1.529, 4.438, -5.352], [1.541, 0.889, -4.719], [-1.535, 0.889, -4.719], [0.004, 3.552, -4.711], [1.538, 0.888, -2.832], [-1.538, 0.888, -2.832], [0.0, 3.552, -2.832], [-1.538, 2.664, -2.209], [0.0, 0.0, -2.209], [1.538, 2.664, -2.209], [-1.538, 2.664, -0.315], [0.0, 0.0, -0.315], [1.538, 2.664, -0.315], [1.538, 0.888, 0.315], [-1.538, 0.888, 0.315], [0.0, 3.552, 0.315], [1.538, 0.888, 2.203], [-1.538, 0.888, 2.203], [0.0, 3.552, 2.203], [0.0, 1.776, 2.826], [1.538, 4.44, 2.826], [-1.538, 4.44, 2.826], [-0.001, 1.775, 4.717], [1.537, 4.439, 4.717], [-1.539, 4.439, 4.716], [1.538, 0.887, 5.354], [-1.539, 0.886, 5.354], [-0.002, 3.551, 5.355], [-3.077, 3.551, 7.238], [-0.003, 3.551, 7.237], [-1.54, 0.886, 7.237], [-4.614, 2.664, 7.868], [1.533, 2.664, 7.866], [-1.54, 2.659, 7.867], [-4.615, 2.665, 9.758], [-1.541, 2.659, 9.758], [1.531, 2.664, 9.756], [3.07, 3.544, 10.39], [-3.074, 3.554, 10.388], [-0.01, 3.554, 10.392], [1.839, 1.072, 12.245], [3.072, 3.189, 12.247], [-0.317, 3.718, 12.25], [-1.552, 2.218, 13.814], [-4.248, 2.885, 13.806], [1.13, 2.88, 13.848], [3.069, 1.773, 14.66], [-3.027, 1.75, 16.327], [1.545, 1.765, 16.458], [-0.697, 0.435, 16.458], [-0.714, 3.054, 16.426], [2.326, 3.08, 18.648], [0.036, 4.421, 18.644], [0.018, 1.748, 18.765], [-2.27, 3.067, 18.594], [0.789, 3.085, 20.905], [3.098, 1.745, 20.842], [-1.527, 1.742, 20.941], [0.798, 0.42, 20.919]]}}, {"contact_face": "(111)", "contact_strains_percent": [-0.2, -0.2], "area_angstrom2": 57.4, "formula": "C56Ir50Si67", "electron_barrier_eV": 0.91, "hole_barrier_eV": 2.23, "interface_energy_J_per_m2": 0.51, "rough_electron_barrier_at_the_opposite_face_eV": 2.26, "k_mesh": [4, 4, 1], "largest_force_eV_per_angstrom": 0.077, "relaxation_settled": true, "thickest_mixed_layer_angstrom": 1.0, "contact_atoms": 50, "contact_atoms_over_3.6_angstrom_from_the_semiconductors": 23, "structure_from_the_learned_potential": {"lattice_angstrom": [[6.152, 5.327, 0.0], [-7.689, 2.664, 0.0], [-4.476, 0.461, 35.609]], "species": ["Ir", "Ir", "Ir", "Ir", "Ir", "Ir", "Ir", "Ir", "Ir", "Si", "Si", "Ir", "Ir", "Ir", "Ir", "Ir", "Ir", "Ir", "Si", "Si", "Si", "Si", "Si", "Si", "Si", "C", "C", "C", "C", "C", "C", "C", "Si", "Si", "Si", "Si", "Si", "Si", "Si", "C", "C", "C", "C", "C", "C", "C", "Si", "Si", "Si", "Si", "Si", "Si", "Si", "C", "C", "C", "C", "C", "C", "C", "Si", "Si", "Si", "Si", "Si", "Si", "Si", "C", "C", "C", "C", "C", "C", "C", "Si", "Si", "Si", "Si", "Si", "Si", "Si", "C", "C", "C", "C", "C", "C", "C", "Si", "Si", "Si", "Si", "Si", "Si", "Si", "C", "C", "C", "C", "C", "C", "C", "Si", "Si", "Si", "Si", "Si", "Si", "Si", "C", "C", "C", "C", "C", "C", "C", "Si", "Si", "Si", "Si", "Si", "Si", "Si", "C", "C", "C", "C", "C", "C", "C", "Si", "Si", "Si", "Si", "Si", "Si", "Si", "Ir", "Ir", "Ir", "Ir", "Ir", "Ir", "Ir", "Si", "Si", "Ir", "Ir", "Ir", "Ir", "Ir", "Ir", "Ir", "Ir", "Ir", "Ir", "Ir", "Ir", "Ir", "Ir", "Ir", "Ir", "Ir", "Ir", "Ir", "Ir", "Ir", "Ir", "Ir", "Ir", "Ir", "Ir", "Ir"], "cartesian_positions_angstrom": [[-7.129, 3.001, -15.064], [-4.601, 2.028, -15.075], [-0.563, 5.652, -15.062], [2.044, 4.742, -15.032], [-3.066, 6.535, -15.041], [-5.114, 4.734, -15.031], [-1.993, 1.183, -15.051], [-2.599, 3.806, -15.012], [-0.021, 3.025, -15.007], [0.004, 7.11, -13.012], [3.069, 3.553, -13.005], [-1.54, 2.664, -12.778], [2.804, 5.946, -12.752], [1.145, 2.107, -12.749], [-2.409, 5.275, -12.756], [-4.228, 3.228, -12.742], [5.466, 5.382, -12.752], [0.308, 4.716, -12.754], [3.066, 5.381, -10.436], [1.501, 2.632, -10.436], [-3.026, 5.316, -10.438], [-4.595, 2.705, -10.419], [6.11, 5.328, -10.424], [0.028, 5.294, -10.425], [-1.536, 2.668, -10.401], [3.076, 3.554, -9.851], [1.529, 6.244, -9.764], [-6.169, 3.532, -9.763], [-1.507, 6.214, -9.767], [-3.063, 3.563, -9.725], [-1.549, 0.896, -9.725], [0.003, 3.54, -9.724], [3.076, 3.555, -7.926], [-1.528, 6.215, -7.882], [1.536, 6.228, -7.88], [-6.16, 3.549, -7.88], [-1.541, 0.892, -7.861], [0.001, 3.552, -7.861], [-3.073, 3.558, -7.861], [4.611, 4.433, -7.261], [1.547, 4.445, -7.26], [-4.621, 4.45, -7.261], [-0.0, 7.106, -7.24], [-3.08, 1.782, -7.235], [-1.534, 4.445, -7.235], [-0.001, 1.775, -7.235], [0.001, 1.776, -5.352], [1.543, 4.442, -5.364], [-4.616, 4.446, -5.364], [4.612, 4.438, -5.365], [-3.078, 1.779, -5.353], [-1.536, 4.444, -5.352], [0.0, 7.106, -5.355], [-6.15, 3.554, -4.716], [3.076, 3.553, -4.718], [-3.077, 3.556, -4.718], [-1.539, 6.219, -4.716], [-1.539, 0.887, -4.718], [0.003, 3.554, -4.718], [1.537, 6.216, -4.716], [-6.152, 3.552, -2.832], [3.076, 3.552, -2.832], [-3.076, 3.552, -2.832], [-1.538, 6.215, -2.832], [-1.538, 0.888, -2.832], [0.0, 3.552, -2.832], [1.538, 6.215, -2.832], [-4.614, 2.664, -2.209], [-3.076, 5.327, -2.209], [-1.538, 2.664, -2.209], [0.0, 5.327, -2.209], [0.0, 0.0, -2.209], [1.538, 2.664, -2.209], [3.076, 5.327, -2.209], [-4.614, 2.664, -0.315], [-3.076, 5.327, -0.315], [-1.538, 2.664, -0.315], [0.0, 5.327, -0.315], [0.0, 0.0, -0.315], [1.538, 2.664, -0.315], [3.076, 5.327, -0.315], [-6.152, 3.552, 0.315], [3.076, 3.552, 0.315], [-3.076, 3.552, 0.315], [-1.538, 6.215, 0.315], [-1.538, 0.888, 0.315], [0.0, 3.552, 0.315], [1.538, 6.215, 0.315], [-6.152, 3.552, 2.203], [3.076, 3.552, 2.203], [-3.076, 3.552, 2.203], [-1.538, 6.215, 2.203], [-1.538, 0.888, 2.203], [0.0, 3.552, 2.203], [1.538, 6.215, 2.203], [0.0, 1.776, 2.826], [1.538, 4.44, 2.826], [-4.614, 4.44, 2.826], [4.614, 4.44, 2.826], [-3.076, 1.776, 2.826], [-1.538, 4.44, 2.826], [0.0, 7.103, 2.826], [0.006, 1.777, 4.726], [1.529, 4.445, 4.722], [-4.616, 4.428, 4.718], [4.613, 4.442, 4.705], [-3.07, 1.773, 4.716], [-1.541, 4.436, 4.711], [0.004, 7.11, 4.714], [-6.151, 3.545, 5.39], [3.072, 3.544, 5.321], [-3.071, 3.54, 5.361], [-1.535, 6.219, 5.325], [-1.528, 0.889, 5.358], [-0.014, 3.554, 5.372], [1.539, 6.23, 5.366], [3.068, 3.533, 7.182], [-1.531, 6.212, 7.186], [-1.53, 0.88, 7.242], [-3.069, 3.534, 7.247], [1.548, 6.241, 7.258], [-0.028, 3.553, 7.264], [-6.157, 3.546, 7.3], [3.098, 5.311, 7.789], [-3.079, 5.318, 7.793], [1.515, 2.668, 7.841], [0.018, 5.351, 7.857], [-1.554, 7.962, 7.899], [-4.593, 2.702, 7.95], [-1.556, 2.63, 7.954], [2.836, 5.032, 9.594], [-2.695, 5.402, 9.603], [1.542, 3.127, 9.653], [-0.271, 5.46, 9.74], [-1.675, 7.666, 9.776], [-4.49, 2.901, 9.86], [-1.645, 2.414, 9.884], [0.076, 7.344, 11.238], [-3.291, 1.275, 11.236], [-0.14, 3.583, 11.248], [4.116, 4.042, 11.351], [-2.937, 3.972, 11.394], [2.122, 2.0, 11.577], [-0.548, 0.989, 11.611], [1.802, 4.645, 12.096], [-1.124, 5.539, 12.152], [-1.891, 2.495, 13.631], [-4.473, 3.391, 13.814], [2.743, 3.405, 13.881], [0.691, 1.635, 13.889], [0.14, 4.299, 13.939], [2.21, 6.122, 13.94], [4.785, 5.192, 13.9], [-0.347, 6.98, 13.956], [-2.478, 5.148, 13.964], [-1.937, 6.678, 16.115], [3.222, 4.914, 16.12], [-3.983, 4.861, 16.19], [0.649, 5.804, 16.121], [1.179, 3.124, 16.125], [-6.009, 3.144, 16.138], [-1.419, 4.005, 16.131], [-0.883, 1.378, 16.079], [-3.417, 2.258, 16.126], [4.226, 3.724, 18.324], [1.677, 4.627, 18.331], [2.16, 1.944, 18.361], [-0.883, 5.492, 18.34], [-0.383, 2.833, 18.348], [0.146, 0.168, 18.318], [-2.928, 3.728, 18.382], [-2.417, 1.054, 18.339], [-4.975, 1.965, 18.319]]}, "structure_relaxed_in_r2scan": {"lattice_angstrom": [[6.152, 5.327, 0.0], [-7.689, 2.664, 0.0], [-4.489, 0.443, 35.586]], "species": ["Ir", "Ir", "Ir", "Ir", "Ir", "Ir", "Ir", "Ir", "Ir", "Si", "Si", "Ir", "Ir", "Ir", "Ir", "Ir", "Ir", "Ir", "Si", "Si", "Si", "Si", "Si", "Si", "Si", "C", "C", "C", "C", "C", "C", "C", "Si", "Si", "Si", "Si", "Si", "Si", "Si", "C", "C", "C", "C", "C", "C", "C", "Si", "Si", "Si", "Si", "Si", "Si", "Si", "C", "C", "C", "C", "C", "C", "C", "Si", "Si", "Si", "Si", "Si", "Si", "Si", "C", "C", "C", "C", "C", "C", "C", "Si", "Si", "Si", "Si", "Si", "Si", "Si", "C", "C", "C", "C", "C", "C", "C", "Si", "Si", "Si", "Si", "Si", "Si", "Si", "C", "C", "C", "C", "C", "C", "C", "Si", "Si", "Si", "Si", "Si", "Si", "Si", "C", "C", "C", "C", "C", "C", "C", "Si", "Si", "Si", "Si", "Si", "Si", "Si", "C", "C", "C", "C", "C", "C", "C", "Si", "Si", "Si", "Si", "Si", "Si", "Si", "Ir", "Ir", "Ir", "Ir", "Ir", "Ir", "Ir", "Si", "Si", "Ir", "Ir", "Ir", "Ir", "Ir", "Ir", "Ir", "Ir", "Ir", "Ir", "Ir", "Ir", "Ir", "Ir", "Ir", "Ir", "Ir", "Ir", "Ir", "Ir", "Ir", "Ir", "Ir", "Ir", "Ir", "Ir", "Ir"], "cartesian_positions_angstrom": [[-7.146, 3.005, -15.036], [-4.613, 2.049, -15.056], [-0.563, 5.65, -15.048], [2.047, 4.764, -15.023], [-3.071, 6.53, -15.039], [-5.134, 4.751, -15.027], [-2.01, 1.183, -15.006], [-2.601, 3.827, -14.99], [-0.016, 3.032, -14.98], [-0.008, 7.121, -12.996], [3.065, 3.568, -12.993], [-1.55, 2.671, -12.783], [2.771, 5.968, -12.726], [1.154, 2.1, -12.739], [-2.41, 5.29, -12.74], [-4.24, 3.257, -12.738], [5.455, 5.375, -12.731], [0.333, 4.721, -12.76], [3.07, 5.376, -10.422], [1.5, 2.628, -10.427], [-3.027, 5.308, -10.427], [-4.593, 2.702, -10.411], [6.11, 5.323, -10.408], [0.026, 5.287, -10.419], [-1.536, 2.66, -10.4], [3.077, 3.55, -9.856], [1.526, 6.24, -9.766], [-6.166, 3.525, -9.762], [-1.506, 6.211, -9.766], [-3.059, 3.558, -9.725], [-1.55, 0.895, -9.72], [0.001, 3.533, -9.726], [3.077, 3.551, -7.922], [-1.526, 6.212, -7.877], [1.535, 6.225, -7.876], [-6.158, 3.543, -7.875], [-1.542, 0.889, -7.854], [0.002, 3.546, -7.858], [-3.071, 3.554, -7.857], [4.613, 4.43, -7.256], [1.547, 4.442, -7.258], [-4.619, 4.445, -7.257], [0.001, 7.103, -7.232], [-3.08, 1.778, -7.23], [-1.532, 4.442, -7.231], [0.001, 1.771, -7.229], [0.0, 1.774, -5.348], [1.544, 4.441, -5.361], [-4.617, 4.444, -5.36], [4.612, 4.434, -5.36], [-3.078, 1.777, -5.348], [-1.535, 4.441, -5.348], [0.0, 7.103, -5.348], [-6.15, 3.552, -4.713], [3.076, 3.552, -4.717], [-3.078, 3.555, -4.716], [-1.539, 6.216, -4.713], [-1.54, 0.885, -4.716], [0.004, 3.552, -4.716], [1.538, 6.214, -4.713], [-6.152, 3.552, -2.832], [3.076, 3.552, -2.832], [-3.076, 3.552, -2.832], [-1.538, 6.215, -2.832], [-1.538, 0.888, -2.832], [0.0, 3.552, -2.832], [1.538, 6.215, -2.832], [-4.614, 2.664, -2.209], [-3.076, 5.327, -2.209], [-1.538, 2.664, -2.209], [0.0, 5.327, -2.209], [0.0, 0.0, -2.209], [1.538, 2.664, -2.209], [3.076, 5.327, -2.209], [-4.614, 2.664, -0.315], [-3.076, 5.327, -0.315], [-1.538, 2.664, -0.315], [0.0, 5.327, -0.315], [0.0, 0.0, -0.315], [1.538, 2.664, -0.315], [3.076, 5.327, -0.315], [-6.152, 3.552, 0.315], [3.076, 3.552, 0.315], [-3.076, 3.552, 0.315], [-1.538, 6.215, 0.315], [-1.538, 0.888, 0.315], [0.0, 3.552, 0.315], [1.538, 6.215, 0.315], [-6.152, 3.552, 2.203], [3.076, 3.552, 2.203], [-3.076, 3.552, 2.203], [-1.538, 6.215, 2.203], [-1.538, 0.888, 2.203], [0.0, 3.552, 2.203], [1.538, 6.215, 2.203], [0.0, 1.776, 2.826], [1.538, 4.44, 2.826], [-4.614, 4.44, 2.826], [4.614, 4.44, 2.826], [-3.076, 1.776, 2.826], [-1.538, 4.44, 2.826], [0.0, 7.103, 2.826], [0.005, 1.776, 4.725], [1.529, 4.445, 4.722], [-4.616, 4.427, 4.719], [4.615, 4.442, 4.705], [-3.07, 1.773, 4.715], [-1.54, 4.436, 4.713], [0.005, 7.111, 4.715], [-6.153, 3.545, 5.39], [3.072, 3.544, 5.315], [-3.07, 3.54, 5.358], [-1.534, 6.219, 5.325], [-1.528, 0.888, 5.351], [-0.013, 3.554, 5.374], [1.539, 6.23, 5.365], [3.061, 3.536, 7.171], [-1.533, 6.213, 7.187], [-1.534, 0.881, 7.234], [-3.072, 3.533, 7.245], [1.546, 6.239, 7.258], [-0.026, 3.551, 7.271], [-6.163, 3.544, 7.304], [3.096, 5.309, 7.78], [-3.085, 5.322, 7.781], [1.517, 2.664, 7.843], [0.012, 5.35, 7.862], [-1.566, 7.96, 7.902], [-4.595, 2.702, 7.947], [-1.558, 2.628, 7.946], [2.847, 5.033, 9.585], [-2.709, 5.411, 9.588], [1.585, 3.117, 9.653], [-0.264, 5.486, 9.743], [-1.696, 7.664, 9.78], [-4.491, 2.879, 9.855], [-1.63, 2.404, 9.872], [0.052, 7.381, 11.225], [-3.315, 1.281, 11.215], [-0.115, 3.583, 11.206], [4.12, 4.038, 11.331], [-2.919, 3.979, 11.354], [2.151, 2.0, 11.603], [-0.578, 1.007, 11.622], [1.814, 4.638, 12.122], [-1.049, 5.528, 12.166], [-1.912, 2.503, 13.744], [-4.475, 3.42, 13.854], [2.74, 3.405, 13.894], [0.673, 1.636, 13.893], [0.15, 4.297, 13.94], [2.195, 6.127, 13.932], [4.776, 5.21, 13.901], [-0.352, 6.987, 13.951], [-2.462, 5.17, 13.94], [-1.933, 6.673, 16.114], [3.209, 4.909, 16.119], [-3.975, 4.866, 16.165], [0.644, 5.795, 16.129], [1.167, 3.123, 16.136], [-6.004, 3.14, 16.131], [-1.41, 4.005, 16.12], [-0.884, 1.359, 16.092], [-3.42, 2.25, 16.12], [4.225, 3.719, 18.317], [1.675, 4.618, 18.326], [2.16, 1.939, 18.355], [-0.893, 5.487, 18.331], [-0.391, 2.826, 18.343], [0.136, 0.162, 18.319], [-2.951, 3.725, 18.362], [-2.425, 1.056, 18.336], [-4.989, 1.951, 18.317]]}}], "notes_on_the_results": {"notes": ["in 1 of its 2 cells the two crystals have mixed, so the interface isn't abrupt: the barrier there is that of the mixed layer found, and not of the contact's own crystal and face, and the interface energy includes the heat of that reaction, as far as this thin cell and short search let it go", "the search could add or remove atoms at the chemical potentials given, as if from a reservoir, and the interface energy includes what that gained; had the two crystals been their only source, with pure elements left over, the same cells would give 0.82 J/m², or less if those elements reacted in turn"]}, "run_times": ["structure search with the learned potential PET-MAD, 8 runs (81 to 175 atoms): 543 to 1,161 s each on 16 vCPUs (AMD EPYC).", "r²SCAN relaxation in our DFT code, 2 runs (81 to 173 atoms): 74 to 151 s each on 16 vCPUs (AMD EPYC).", "r²SCAN single point in our DFT code (81 atoms): 305 s on 16 vCPUs (AMD EPYC).", "r²SCAN single point in our DFT code (173 atoms): 179 s on 16 vCPUs (AMD EPYC)."]}